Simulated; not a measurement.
{"formula": "Pd2PtZn", "space_group": "P4/mmm", "property": "electric field gradients and quadrupole couplings", "method": {"name": "r²SCAN", "program": "our DFT code", "known_error": "These runs use's own PAW data, which differ from the ground state's."}, "notes": ["The gradients are for atoms at rest. Vzz is the tensor's principal value of largest size. A coupling is the size of eQVzz/h, for the isotope's tabulated quadrupole moment Q (Stone, IAEA, INDC(NDS)-0833, 2021).", "Spin–orbit coupling is left out, which can move the gradients at and beside Pt. In our tests it moved some heavy elements' by next to nothing, and Bi's in Bi₂Se₃ by over half.", "We haven't compared a gradient at Pt with measurement, so the known error doesn't cover it."], "caution": "Some of these results are doubtful; see the notes after them.", "values": {"sites": {"Pd": {"Vzz_1e21_V_per_m2": 3.66, "asymmetry": 0.0, "isotope": "105Pd", "quadrupole_coupling_size_MHz": 58.5, "highest_NQR_line_MHz": 17.5}, "Pt": {"Vzz_1e21_V_per_m2": -6.21, "asymmetry": 0.0, "Vzz_axis": "along c"}, "Zn": {"Vzz_1e21_V_per_m2": -1.13, "asymmetry": 0.0, "isotope": "67Zn", "quadrupole_coupling_size_MHz": 3.32, "highest_NQR_line_MHz": 0.996}}}, "structure": {"cell": {"a": 2.812, "c": 7.315}, "sites": [["Pd", "2g", 0, 0, 0.2717], ["Pt", "1c", 0.5, 0.5, 0], ["Zn", "1d", 0.5, 0.5, 0.5]], "relaxed_in": "r²SCAN", "starting_structure": "a calculated one from the Alexandria database"}, "ground_state": {"method": "r²SCAN", "program": "our DFT code", "energy_above_hull_meV_per_atom": 35, "magnetic_order": "none"}, "notes_on_the_results": {"notes": ["By Löwdin's projections in our DFT code, Pt's d orbitals hold 9.06 electrons, and dxy + dx²−y² − (dxz + dyz)/2 − dz² is −0.12, with z along the axis of Vzz. These counts move charge from anions to cations, so they compare only between sites with like neighbours, and to about 0.03 electron. A positive imbalance makes Vzz more positive, but uneven p orbitals, which aren't counted, often outweigh it.", "The gradient at Pd and Pt is what is left of large parts that cancel. In our repeats of gradients over 0.3 × 10²¹ V/m² that passed our other checks, our DFT code's and VASP's sizes differed by over a quarter at 3 of 36 sites of Pd.", "At Pd and Zn, a coarser mesh of k-points may change the gradient by up to a quarter, or by 0.04 × 10²¹ V/m² where it is small."]}, "run_times": {"this_property": ["Our DFT code, r²SCAN single point with electric field gradients (4 atoms, 17,248 k-points): 1.7 min on 4 vCPUs (Intel Xeon).", "Our DFT code, r²SCAN single point with electric field gradients on a coarser k-mesh as a check (4 atoms, 6,776 k-points): 38 s on 4 vCPUs (Intel Xeon).", "Our DFT code, r²SCAN single point (4 atoms, 3,468 k-points): 20 s on 4 vCPUs (AMD EPYC).", "Together these used 11 vCPU-minutes."]}}